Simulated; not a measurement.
{"formula": "PdZn8", "space_group": "I4/mmm", "property": "orbital make-up of the electronic states", "method": {"name": "r²SCAN, with Löwdin's projections of the states", "program": "our DFT code", "known_error": "In our tests on 61 crystals, our DFT code and VASP agreed within 0.05 eV on a centre and 1 point on a share nine times in ten, but another choice of orbitals often changes a share by 10 to 60% of itself, and typically moves a centre by 0.1 eV, or by 0.3 for an early metal's d and 0.7 for a metal's p."}, "notes": ["Our DFT code projects the states on free atoms' orbitals, made orthogonal by Löwdin's method, and our own script averages over energy, so counts and shares are approximate.", "A shell's centre is the mean energy of the middle 80% of its filled states, over all its element's atoms, and its marks are the means around their 10% and 90% points. Its count includes its share of the bonds, so a formally empty shell has one too.", "In our tests against measurement (in arXiv:1505.05245 and arXiv:2007.11150), r²SCAN put the d states of Zn and Cd 1.6 to 3.2 eV too high.", "Energies are from the Fermi level, and states are counted down to −12 eV, or −17 for Zn 3d. A shell may have gaps between its marks, so its centre is a mean and needn't be a level. Weight in a distant band can pull a mark far out, and the centre too.", "Densities of states are of both spins, and are converged to about 5%, except beside narrow peaks and in dips. Those at the Fermi level are averaged over about 0.1 eV, so beside a steep edge they take in its tail."], "caution": "Some of these results are doubtful; see the notes after them.", "structure": {"cell": {"a": 8.159, "c": 3.757}, "sites": [["Pd", "2a", 0, 0, 0], ["Zn", "8h", 0.3322, 0.3322, 0], ["Zn", "8i", 0.3346, 0, 0]], "relaxed_in": "r²SCAN", "starting_structure": "a calculated one from the Open Quantum Materials Database"}, "values": {"filled_shells": {"Pd 4d": {"electrons_per_atom": 9.6, "centre_eV": -3.77, "lower_mark_eV": -5.8, "upper_mark_eV": -2.3}, "Zn 3d": {"electrons_per_atom": 10.0, "centre_eV": -8.1, "lower_mark_eV": -8.8, "upper_mark_eV": -7.5}}, "states_at_the_fermi_level_per_eV_per_atom": 0.19, "mean_states_per_eV_per_atom_in_ranges_from_the_fermi_level": {"−1.5 to 0 eV": 0.24, "−0.3 to 0 eV": 0.19, "0 to 0.3 eV": 0.25, "0 to 1.5 eV": 0.28}, "shares_at_the_fermi_level_percent": {"Pd 4d": 5, "Zn 3d": 2, "the rest": 93}, "states_at_the_fermi_level_per_eV_per_atom_of_its_element": {"Pd 4d": 0.085, "Zn 3d": 0.005}}, "ground_state": {"method": "r²SCAN", "program": "our DFT code", "energy_above_hull_meV_per_atom": 45, "magnetic_order": "none"}, "notes_on_the_results": {"notes": ["Within 1.5 eV of the Fermi level the density of states, per eV and atom and averaged over about 0.1 eV, is highest (0.34) at +0.45 eV. Within 1.5 eV of the Fermi level it is lowest (0.19) at −0.10 eV.", "The rest of the states lies in shells that aren't named, such as most elements' outer s, or in no orbital, as between the atoms. At the Fermi level it is so large that the named shells are a poor description. Most metals' empty p shells aren't projected on, so their neighbours' counts and shares take in part of that weight."]}, "run_times": {"this_property": ["Our DFT code, r²SCAN single point with density of states (9 atoms, 10×10×10 k-mesh, 19×19×19 k-mesh for the density of states): 20 s on 16 vCPUs (AMD EPYC)."]}}